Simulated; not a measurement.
{"reaction": "Hf(NMe2)(OMe)3 → Hf(NMe2)(OMe)2 + OMe", "what": "Loss of OMe from (dimethylamido)trimethoxohafnium as a radical, in the gas", "ligands": {"NMe2": "dimethylamido", "OMe": "methoxo"}, "about": "Each species is calculated as one uncharged molecule in vacuum, in its lowest form found, whatever its form in a real solid, liquid or vapour. Molecules are chosen to fill series, and some have never been made.", "series": ["Loss of OMe from M(NMe2)(OMe)3 as a radical, in the gas", "Loss of X from Hf(NMe2)X3 as a radical, in the gas", "Loss of OMe from Hf(OMe)3Z as a radical, in the gas", "Loss of OMe from Hf(OMe)ₙ(NMe2)₄₋ₙ as a radical, in the gas"], "method": {"program": "The DFT code, in Gaussian basis sets, with all electrons and scalar relativity (X2C).", "structures": "Shapes, conformers and spins were searched with the learned potential OrbMol-v2. The lowest few of each spin were then relaxed in PBE0-D3(BJ), which also gave the harmonic vibrations. That used x2c-TZVPPall on C and H, and the energies' basis on other atoms.", "energies": "Single points on those structures, each with a search for lower electronic states, in x2c-TZVPPall (quadruple zeta from K on) with added diffuse functions, and with no counterpoise correction. Open shells are unrestricted, and so is a singlet where that lowers it. Each species has the spin that is lowest in ωB97M-V, which is the main method. ωB97M(2) is a double hybrid. Its second-order term can fail badly for a partly filled d shell, above all in the first row.", "CCSD(T)": "On restricted Hartree–Fock orbitals, in x2c-TZVPPall, plus MP2's change on going to x2c-QZVPPall with added diffuse functions. Hf to Hg instead have cc-pwCVTZ-PP and cc-pwCVQZ-PP, with core potentials. The valence is correlated, with any shells just under it, and the rest is frozen. It isn't extrapolated to a complete basis.", "thermal_terms": "An ideal gas at 1 bar, of rigid rotors with PBE0-D3(BJ)'s unscaled harmonic vibrations. The entropy of modes under about 100 cm⁻¹ is damped by Grimme's formula. Only one conformer counts, so entropies and free energies of floppy molecules are rough. All the methods share these terms, and the spin–orbit shift.", "charges_and_bond_orders": "Intrinsic charges and spin populations come from the DFT code's own form of intrinsic atomic orbitals, and bond orders are Wiberg–Mayer indices in similar orbitals.", "spin_orbit_coupling": "Its shift is that of self-consistent two-component PBE0, in a triple-zeta basis with spin–orbit core potentials on heavy atoms. A light degenerate radical has its first-order lowering instead, and a free F, Cl or Br atom has its hydride's shift plus that lowering (an atom's from the DFT code's built-in PBE atom)."}, "check_against_measurements": "This reaction counts as unchecked, as the check had too few cases like it. On 30 measured transition metals' bond enthalpies (nearly all to F, Cl or methyl, and none of them to Zr or Hf), ωB97M-V is off by a mean of 18 kJ/mol (4.8%), and passes the marks that were set beforehand.", "check_of_the_search": "Of 139 random reactions that were searched again, with 2.5 times the effort and other random starts, 0 of 263 species and 2 of 32 saddles came out over 4 kJ/mol lower. The largest fall in a barrier was 41 kJ/mol (13%). The reaction enthalpies moved by a mean of 0.1 kJ/mol (0.04%). That leaves out 1 whose repeat hadn't ended.", "products_less_reactants": {"enthalpy_at_298_K_kJ_per_mol": {"ωB97M-V": 483.3, "PBE0-D3(BJ)": 461.9, "r²SCAN-D4": 458.3, "ωB97M(2)": 485.4, "CCSD(T)": 495.3}, "agreement": "The 5 values agree on its sign. They span 37 kJ/mol, or 8% of ωB97M-V's.", "its_parts_kJ_per_mol": {"ωB97M-V electronic energy": 496.4, "spin–orbit shift": -0.8, "PBE0-D3(BJ) zero-point energy": -12.6, "heating to 298 K": 0.3}, "PBE0-D3(BJ)_entropy_at_298_K_J_per_mol_K": 154, "ωB97M-V_Gibbs_energy_at_1_bar_kJ_per_mol": {"298 K": 437, "500 K": 403, "700 K": 368}, "D3(BJ)_dispersion's_part_of_PBE0's_value_kJ_per_mol": 8.5}, "the_broken_bond_in_PBE0-D3(BJ)": {"ligand": "OMe", "distances_Å": {"Hf–O": 1.921}, "bond_order": 0.95, "relaxed_force_constant_N_per_m": 385, "ligand's_intrinsic_charge_e": -0.4, "ligand's_Bader_charge_e": -0.68, "electronic_energy_to_part_the_unrelaxed_fragments_kJ_per_mol": 504, "their_relaxation_afterwards_kJ_per_mol": {"the rest": -25, "the ligand": -4}}, "ceilings_on_the_rate": {"method": "A rough ceiling, as no path was searched: the equilibrium constant, times the rate at which the two products would rejoin if every collision of hard spheres 5 Å across did so, and at most kT/h. A barrier to rejoining, a change of spin or the need to line up makes the real rate lower, perhaps by powers of ten. It's the forward rate alone, in the high-pressure limit, so a small molecule at a reactor's pressure can be far slower, and a surface far faster. The rates aren't checked against measurements, and an error of 10 kJ/mol changes one 8-fold at 300 °C. The methods share their entropies, whose error can be tenfold too, and isn't in the spread.", "200 °C": {"log10_of_the_rate_per_s": {"ωB97M-V": -35.1, "PBE0-D3(BJ)": -32.7, "r²SCAN-D4": -32.4, "ωB97M(2)": -35.4, "CCSD(T)": -36.4}, "spread_across_methods_in_powers_of_ten": 4.1, "in_ωB97M-V": {"set_by": "the products' parting", "ΔH_kJ_per_mol": 482, "log10_of_the_prefactor_of_exp(−ΔH/RT)_per_s": 18.1}}, "300 °C": {"log10_of_the_rate_per_s": {"ωB97M-V": -25.7, "PBE0-D3(BJ)": -23.8, "r²SCAN-D4": -23.5, "ωB97M(2)": -25.9, "CCSD(T)": -26.8}, "spread_across_methods_in_powers_of_ten": 3.4, "in_ωB97M-V": {"set_by": "the products' parting", "ΔH_kJ_per_mol": 481, "log10_of_the_prefactor_of_exp(−ΔH/RT)_per_s": 18.1}}, "400 °C": {"log10_of_the_rate_per_s": {"ωB97M-V": -19.1, "PBE0-D3(BJ)": -17.5, "r²SCAN-D4": -17.2, "ωB97M(2)": -19.3, "CCSD(T)": -20.1}, "spread_across_methods_in_powers_of_ten": 2.9, "in_ωB97M-V": {"set_by": "the products' parting", "ΔH_kJ_per_mol": 480, "log10_of_the_prefactor_of_exp(−ΔH/RT)_per_s": 18.1}}}, "species": [{"species": "Hf(NMe2)(OMe)3", "name": "(dimethylamido)trimethoxohafnium", "formula": "C5H15HfNO3", "spin": "singlet", "starts_relaxed": {"by the learned potential": 32, "by DFT, until clearly higher": 1}, "in_PBE0-D3(BJ)": {"bonds_to_the_centre": [{"ligand": "NMe2", "count": 1, "distances_Å": {"Hf–N": 2.033}, "bond_order": 0.92, "relaxed_force_constant_N_per_m": 309, "ligand's_intrinsic_charge_e": -0.37}, {"ligand": "OMe", "count": 3, "distances_Å": {"Hf–O": 1.921}, "bond_order": 0.95, "relaxed_force_constant_N_per_m": 385, "ligand's_intrinsic_charge_e": -0.4}], "angles_degrees": {"N–Hf–O": [106, 107, 110], "O–Hf–O": [109, 111, 114]}, "centre's_charge_e": {"intrinsic": 1.53, "Bader": 2.62}, "dipole_moment_D": 0.46, "highest_filled_level_eV": -5.88, "orbital_gap_eV": 5.6, "zero_point_energy_kJ_per_mol": 537.9, "entropy_at_298_K_J_per_mol_K": 583, "strongest_harmonic_infrared_bands_[cm⁻¹,km/mol]": [[999, 161], [1225, 1356], [1266, 220], [2965, 256], [3000, 403]], "atoms_Å": "Hf 0.000 0.000 0.000; C 3.073 -0.365 -0.394; N 1.942 -0.339 0.497; C 2.318 -0.615 1.861; H 2.765 -0.137 -1.417; H 3.566 -1.348 -0.403; H 3.834 0.375 -0.104; H 1.449 -0.579 2.525; H 3.046 0.118 2.239; H 2.772 -1.612 1.969; C -1.494 -2.930 0.178; O -0.982 -1.650 0.057; H -0.691 -3.675 0.210; H -2.085 -3.030 1.095; H -2.144 -3.170 -0.670; C -1.336 1.996 2.263; O -0.729 1.189 1.317; H -0.640 2.234 3.074; H -1.670 2.939 1.817; H -2.210 1.499 2.700; C -0.205 1.217 -3.048; O 0.022 0.718 -1.776; H -0.610 2.233 -3.005; H -0.916 0.588 -3.596; H 0.729 1.248 -3.619"}}, {"species": "Hf(NMe2)(OMe)2", "name": "(dimethylamido)dimethoxohafnium", "formula": "C4H12HfNO2", "spin": "doublet", "⟨S²⟩_in_ωB97M-V": 0.752, "starts_relaxed": {"by the learned potential": 32, "by DFT, until clearly higher": 1}, "in_PBE0-D3(BJ)": {"bonds_to_the_centre": [{"ligand": "NMe2", "count": 1, "distances_Å": {"Hf–N": 2.018}, "bond_order": 1.01, "relaxed_force_constant_N_per_m": 318, "ligand's_intrinsic_charge_e": -0.33}, {"ligand": "OMe", "count": 2, "distances_Å": {"Hf–O": 1.913}, "bond_order": 1.02, "relaxed_force_constant_N_per_m": 396, "ligand's_intrinsic_charge_e": -0.37}], "angles_degrees": {"N–Hf–O": [115], "O–Hf–O": [129]}, "centre's_charge_e": {"intrinsic": 1.08, "Bader": 1.99}, "centre's_intrinsic_spin_population": 1.04, "dipole_moment_D": 0.42, "highest_filled_level_eV": -4.29, "orbital_gap_eV": 3.1, "zero_point_energy_kJ_per_mol": 429.9, "entropy_at_298_K_J_per_mol_K": 503, "strongest_harmonic_infrared_bands_[cm⁻¹,km/mol]": [[999, 142], [1220, 692], [1249, 253], [2979, 226], [3011, 310]], "atoms_Å": "Hf 0.000 0.000 0.000; C -2.306 2.021 -0.159; N -1.150 1.449 -0.807; C -0.916 2.036 -2.105; H -2.465 1.572 0.825; H -2.193 3.105 -0.016; H -3.219 1.862 -0.749; H -0.752 3.120 -2.034; H -1.770 1.877 -2.779; H -0.034 1.597 -2.579; C -0.764 -1.147 2.990; O -0.534 -0.597 1.737; H -1.594 -0.635 3.488; H 0.123 -1.055 3.625; H -1.018 -2.208 2.908; C 2.582 -1.115 -1.712; O 1.472 -0.576 -1.077; H 3.495 -0.903 -1.146; H 2.696 -0.689 -2.714; H 2.486 -2.201 -1.812"}}, {"species": "OMe", "name": "methoxyl radical", "formula": "CH3O", "smiles": "C[O]", "spin": "doublet", "⟨S²⟩_in_ωB97M-V": 0.754}], "run_times": ["search over shapes, conformers and spins, with the learned potential OrbMol-v2, 3 runs (5 to 25 atoms): 16 to 141 s each on 4 vCPUs (AMD EPYC).", "PBE0-D3(BJ) relaxations and vibrations, in the DFT code (25 atoms): 283 s on 16 vCPUs (AMD EPYC).", "single points in four functionals, with PBE0's charges and bond orders, in the DFT code (25 atoms): 154 s on 16 vCPUs (AMD EPYC).", "PBE0-D3(BJ) relaxations and vibrations, in the DFT code (20 atoms): 555 s on 8 vCPUs (AMD EPYC).", "single points in four functionals, with PBE0's charges and bond orders, in the DFT code (20 atoms): 357 s on 8 vCPUs (AMD EPYC).", "PBE0-D3(BJ) relaxations and vibrations, in the DFT code (5 atoms): 26 s on 4 vCPUs (AMD EPYC).", "single points in four functionals, with PBE0's charges and bond orders, in the DFT code (5 atoms): 17 s on 4 vCPUs (AMD EPYC).", "PBE0 single points without and with spin–orbit coupling, in the DFT code, 2 runs (20 to 25 atoms): 29 to 112 s each on 8 vCPUs (AMD EPYC).", "CCSD(T) in a triple-zeta basis, and MP2 in a quadruple-zeta one, in the DFT code, 2 runs (20 to 25 atoms): 38 to 54 s each on one H100.", "PBE0 single points without and with spin–orbit coupling, in the DFT code (5 atoms): 7 s on 4 vCPUs (AMD EPYC).", "CCSD(T) in a triple-zeta basis, and MP2 in a quadruple-zeta one, in the DFT code (5 atoms): 16 s on 4 vCPUs (AMD EPYC).", "PBE0-D3(BJ) single points of the two unrelaxed fragments, in the DFT code (20 atoms): 33 s on 8 vCPUs (AMD EPYC)."]}